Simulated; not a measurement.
{"fragment": "Hf(CH3)Cp", "formula": "HfC6H8", "abbreviations": {"Cp": "cyclopentadienyl, C5H5"}, "face": "HfN(100)", "about": "Part of a network of reactions for the thermal atomic layer deposition of HfN on itself. The slab was cut from the crystal at rev-vdW-DF2's lattice (a = 4.529 Å), and is 6.9 Å thick, with its lowest 50% of atoms held and Hf and N outermost. In rev-vdW-DF2 it had the lowest surface energy of 6 endings with the film's own formula, of 6 low-index faces that aren't polar, each in its smallest cell. In rev-vdW-DF2's tests of this slab with Cl, CO and an adatom, a finer k-mesh than the energies' moved an energy of adsorption by up to 0.02 eV (1.1%), a wider cell (where the site was the same) by 0.01 eV (0.6%), and more held layers by 0.07 eV (3.0%), where the percentages are of those energies' mean size. Its low work function can bring the program's warning of density in the vacuum, but 7.5 Å more vacuum moved the energies of NH₃, NH₂ and Br by at most 0.001 eV (0.1% of their binding). Vibrations are taken on a rigid slab, so by the reduced mass the stretch of a bond to one of its N, other than H's, can be a quarter or more too low.", "method": "Plane-wave PAW DFT. rev-vdW-DF2 made the structures and vibrations, from starts that learned potentials proposed, and r²SCAN+rVV10, optB88-vdW and RPBE are single points on those structures. optB88-vdW is close kin to rev-vdW-DF2, so their agreement shows little, and RPBE has no dispersion, so it binds large fragments too weakly. A star marks what is adsorbed. Each fragment is alone in its cell on a clean face, where a film that grows is crowded and rough. Energies are electronic, with no zero-point energy unless they say so. The slab is Hf40N40, with its lowest 40 atoms held, in a cell of 1.03 nm² by 25 Å, with a dipole correction. Its k-mesh is 2×2 shifted for structures and 3×3 for energies, which are extrapolated from a Gaussian smearing of 0.2 eV. Each energy had a search for lower electronic states. rev-vdW-DF2's also tested for a magnet, and the other methods have spin only where it found one. Free molecules and solids were relaxed in rev-vdW-DF2 too, in cells and meshes of their own, and each method has one cutoff for them and the slab. Atoms count as bonded within 1.22 times the sum of their covalent radii plus 0.1 Å, and hollows of different stacking aren't told apart. Wavenumbers are with the slab held still, so by the reduced mass the stretch of a bond to one of its atoms is too low, by up to about half where that atom is much the lighter.", "search": "The learned potential PET-MAD relaxed 112 starts, which were made by docking it at random sites. It then tried 96 changes to the lowest. Another learned potential relaxed 144 more starts. DFT relaxed 2 of the proposed structures.", "known_errors": ["Against 9 binding energies of H, O and small molecules on Ru, Rh and Ir, derived from measurements, the mean absolute error was 0.33 eV (29% of the mean size) in rev-vdW-DF2, 0.49 (43%) in r²SCAN+rVV10, 0.33 (29%) in optB88-vdW and 0.29 (25%) in RPBE. In rev-vdW-DF2, all of them were too strong. RPBE's error is mostly that of NH₃ and two alkanes, which it binds too weakly or not at all. In rev-vdW-DF2, 7 differences between them of over 0.2 eV (0.61 on average) were 25% off, and 100% had the right sign. So rev-vdW-DF2 missed our pass mark (0.2 eV and 25%, with differences under 50% off and 85% right in sign). Trends between faces are barely tested. No measured case had a halogen, a precursor or a large ligand, or was on Mo or a compound.", "In all 26 whole reactions that were checked against tabulated enthalpies (of metal halides, carbonyls and RuO₄), all four methods put the way from the gaseous precursor to the film too far uphill, by a mean 1.6 to 1.9 eV a molecule (47% to 57% of the mean size). Their spread doesn't show this error, and how it's shared among the steps is unknown.", "A random 75 early fragments were searched again, about three times as hard and from another seed. In rev-vdW-DF2 that found a state over 0.1 eV lower (3% of a mean formation energy) in 6 of them, by at most 0.8 eV. The larger ones among them had had about 50 to 65 starts on PET-MAD, where later ones have 112."], "first_starts_that_became_something_else_on_PET-MAD": {"HfH(cyclo[CCHCHCHCH])(CH3)*": 3}, "formation_energy_eV": {"reaction": "Hf(solid) + 6 CH4(g) → Hf(CH3)(Cp)* + 8 H2(g)", "rev-vdW-DF2": 4.38, "r²SCAN+rVV10": 4.7, "optB88-vdW": 4.18, "RPBE": 6.3, "range": "2.12 eV, 43% of their mean size (0.52 eV without RPBE)", "signs": "agree"}, "in_rev-vdW-DF2": {"bonded": "Hf to 4 Hf and 1 N; C to 1 Hf (×2)", "bonds_to_the_slab_Å": {"Hf1–N(s)": [2.11], "Hf1–Hf(s)": [3.09, 3.13, 3.14, 3.14], "C2–Hf(s)": [2.51], "C10–Hf(s)": [2.75]}, "own_bonds_Å": {"Hf1–C2": 2.28, "Hf1–C6": 2.55, "Hf1–C8": 2.49, "C6–C8": 1.42, "Hf1–C10": 2.45, "C8–C10": 1.44, "Hf1–C12": 2.49, "C10–C12": 1.44, "Hf1–C14": 2.55, "C6–C14": 1.42, "C12–C14": 1.42}, "bader_charge_e": -0.15, "bader_charges_e": {"Hf1": 1.26, "C2": -0.63, "C6": -0.14, "C8": -0.16, "C10": -0.31, "C12": -0.16, "C14": -0.14}, "work_function_eV": {"clean": 2.87, "with_it": 3.01}, "d_band_centre_of_the_bonded_atoms_when_clean_eV": 1.44, "largest_move_of_a_slab_atom_Å": 0.12, "wavenumbers_cm-1": "49 74 78 81 105 112 145 240 244 250 283 305 306 432 470 586 587 725 740 773 802 821 859 864 964 982 1031 1047 1092 1148 1225 1317 1348 1348 1368 1401 1405 2823 2893 2895 2950 3116 3129 3146 3150", "poses_and_their_eV_above_it_on_the_structures_mesh": [["Hf to 4 Hf and 1 N; C to 1 Hf (×2)", 0.0], ["Hf to 4 Hf and 1 N; C to 1 Hf (×4); C to 3 Hf and 1 N; H to 1 Hf", 2.09]], "structure_Å": "Hf1 0.00 0.00 2.05; C2 1.00 2.00 2.49; H3 1.48 2.95 2.15; H4 0.16 2.33 3.14; H5 1.77 1.52 3.13; C6 -1.03 -0.49 4.33; H7 -1.32 0.33 4.97; C8 -1.84 -1.08 3.32; H9 -2.88 -0.84 3.11; C10 -1.07 -2.11 2.68; H11 -1.50 -2.94 2.11; C12 0.22 -2.14 3.31; H13 1.02 -2.84 3.09; C14 0.23 -1.14 4.32; H15 1.08 -0.89 4.96; Hf(s) 2.09 -1.05 -0.05; Hf(s) -1.03 -2.06 -0.07; Hf(s) 1.03 2.05 -0.02; Hf(s) -2.09 1.04 -0.05; N(s) 0.01 0.02 -0.06"}, "run_times": ["a search for a fragment's poses with the learned potential PET-MAD (95 atoms): 715 s on 16 vCPUs (Intel Xeon).", "relaxations with a learned potential, and not DFT (95 atoms): 28 s on one shared H100.", "rev-vdW-DF2 relaxation of a slab, 3 runs (80 to 95 atoms): 41 to 466 s each on 16 vCPUs (AMD EPYC).", "rev-vdW-DF2 single point on a slab, with a search for lower electronic states, 3 runs (80 to 95 atoms): 50 to 641 s each on 16 vCPUs (AMD EPYC, Intel Xeon).", "r²SCAN+rVV10 single point on a slab, with a search for lower electronic states, 2 runs (80 to 95 atoms): 185 to 426 s each on 16 vCPUs (AMD EPYC, Intel Xeon).", "optB88-vdW single point on a slab, with a search for lower electronic states, 2 runs (80 to 95 atoms): 67 to 68 s each on 16 vCPUs (AMD EPYC).", "RPBE single point on a slab, with a search for lower electronic states, 2 runs (80 to 95 atoms): 60 to 91 s each on 16 vCPUs (AMD EPYC).", "rev-vdW-DF2 force constants of an adsorbate by finite differences in the DFT code, 3 runs (95 atoms): 834 to 1,174 s each on 16 vCPUs (AMD EPYC, Intel Xeon)."]}